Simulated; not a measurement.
{"formula": "Mg17In12", "space_group": "I-43m", "property": "Bader charges", "method": {"name": "r²SCAN, with Bader's analysis of the density", "program": "our DFT code", "known_error": "In our tests on over 100 crystals, our DFT code's and VASP's mean charges of an element differed by 0.01 e in the median, and by about 0.3 e at most, in perchlorates, where our DFT code's match a calculation with all the electrons."}, "notes": ["Sites are numbered by element in the order of the structure's list, and are given only where an element's atoms differ by 0.05 e or more.", "A Bader charge is not an oxidation state: in a salt it's usually smaller, and in an alloy it also counts how the atoms share the space.", "Our own script averages the atoms' charges, and gives any maximum of the density on a bond between two like atoms of a non-metal or metalloid to those atoms.", "Electrons between the atoms, as in an electride, count as an atom's unless the density has a maximum there."], "structure": {"cell": {"a": 11.034}, "sites": [["Mg", "2a", 0, 0, 0], ["Mg", "8c", 0.1682, 0.1682, 0.1682], ["Mg", "24g", 0.1428, 0.1428, 0.4544], ["In", "24g", 0.094, 0.094, 0.711]], "relaxed_in": "r²SCAN", "starting_structure": "a calculated one from the Alexandria database"}, "values": {"mean_charges_e": {"Mg": 1.23, "In": -1.74}, "charges_of_unlike_sites_e": {"Mg1": 0.98, "Mg2": 1.09, "Mg3": 1.29}, "mean_basin_volumes_Å3": {"Mg": 10.7, "In": 40.8}}, "ground_state": {"method": "r²SCAN", "program": "our DFT code", "energy_above_hull_meV_per_atom": 47, "magnetic_order": "none"}, "run_times": {"this_property": ["Our DFT code, r²SCAN single point with Bader charges (29 atoms, 6×6×6 k-mesh): 37 s on 16 vCPUs (Intel Xeon)."]}}